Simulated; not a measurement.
{"formula": "Na3AlH6", "space_group": "Fm-3m", "property": "infrared spectrum", "method": {"name": "r²SCAN, from the harmonic vibrations at Γ and the Born charges", "program": "dft", "known_error": "In our tests of r²SCAN on 200 measured infrared and Raman lines of 41 crystals, half of the frequencies were within 1.6% and nine in ten within 7%, soft ones worst, but no intensity was compared with a measurement."}, "notes": ["By symmetry, the optical modes are A1g + Eg + 2T2g, seen in Raman spectra alone; 4T1u, seen in infrared spectra alone; and T1g + T2u, seen in neither.", "Only a few kinds of bond are examined in naming a mode's motion, so it may also stretch others.", "The lines are at their harmonic, transverse frequencies, and a negative one is imaginary. Stability away from Γ wasn't calculated. Intensities are areas, averaged over directions and for a mole of the formula as it's written. A relative one has the largest as 100, and is null where symmetry forbids the line. Only the main shares of the kinetic energy are given.", "The remaining notes are on the crystal's structure and ground state.", "The gap in r²SCAN is typically 20 to 30% too narrow, by our tests."], "caution": "Some of these results are doubtful; see the notes after them.", "structure": {"cell": {"a": 7.686}, "sites": [["Na", "4a", 0, 0, 0], ["Na", "8c", 0.25, 0.25, 0.25], ["Al", "4b", 0.5, 0.5, 0.5], ["H", "24e", 0.2742, 0, 0]], "relaxed_in": "r²SCAN", "starting_structure": "a calculated one from the Materials Cloud three-dimensional crystals database, as copied in the data set Massive Atomic Diversity"}, "values": {"infrared_active_lines": 4, "strongest_line_cm-1": null, "as_calculated_for_the_unstable_structure": {"strongest_line_cm-1": 710, "its_intensity_km_per_mol": 7654, "total_intensity_km_per_mol": 13970, "highest_polar_longitudinal_frequency_cm-1": 1619, "lines": [{"frequency_cm-1": -458, "symmetry": "T1g", "relative_intensity": null, "raman_active": false, "kinetic_energy": "H 100%", "motion": "turns AlH₆ groups"}, {"frequency_cm-1": 86, "symmetry": "T1u", "relative_intensity": 13, "raman_active": false, "kinetic_energy": "Na 63%, Al 28%"}, {"frequency_cm-1": 93, "symmetry": "T2g", "relative_intensity": null, "raman_active": true, "kinetic_energy": "Na 100%"}, {"frequency_cm-1": 254, "symmetry": "T1u", "relative_intensity": 5, "raman_active": false, "kinetic_energy": "Na 69%, Al 26%"}, {"frequency_cm-1": 679, "symmetry": "T2u", "relative_intensity": null, "raman_active": false, "kinetic_energy": "H 100%", "motion": "bends AlH₆ groups"}, {"frequency_cm-1": 710, "symmetry": "T1u", "relative_intensity": 100, "raman_active": false, "kinetic_energy": "H 82%, Al 18%", "motion": "bends AlH₆ groups"}, {"frequency_cm-1": 914, "symmetry": "T2g", "relative_intensity": null, "raman_active": true, "kinetic_energy": "H 100%", "motion": "bends AlH₆ groups"}, {"frequency_cm-1": 1372, "symmetry": "Eg", "relative_intensity": null, "raman_active": true, "kinetic_energy": "H 100%", "motion": "stretches Al–H antisymmetrically"}, {"frequency_cm-1": 1522, "symmetry": "T1u", "relative_intensity": 64, "raman_active": false, "kinetic_energy": "H 98%", "motion": "stretches Al–H antisymmetrically"}, {"frequency_cm-1": 1733, "symmetry": "A1g", "relative_intensity": null, "raman_active": true, "kinetic_energy": "H 100%", "motion": "stretches Al–H symmetrically"}]}}, "ground_state": {"method": "r²SCAN", "program": "dft", "energy_above_hull_meV_per_atom": 34, "magnetic_order": "none"}, "notes_on_the_results": {"notes": ["No line or strength counts as a value, since the structure is unstable.", "The Born charges, as means over directions and each element's atoms, are 1.06 for Na, 1.90 for Al and −0.85 for H. A flat surface's strongest phonon polariton, at which the permittivity is −1, lies at 1592 cm⁻¹, and most of its motion is that of lines of higher frequency than the one at 710 cm⁻¹.", "An imaginary frequency means that in r²SCAN the crystal would distort along that vibration. Moving the atoms along the vibration at 458i cm⁻¹ would lower the space group to I4/m, R-3 or C2/m, or further, depending on how its components are combined.", "The polar mode at 86 cm⁻¹ is so soft that a small error in the forces would move it far.", "The remaining notes are on the crystal's structure and ground state.", "The crystal lies 34 meV per atom above another structure of this formula, a measured one (COD 1521855) in space group P2_1/c."]}, "run_times": {"this_property": ["r²SCAN DFPT Γ-point phonons, permittivity and Born charges with their ground state (10 atoms, 5×5×5 k-mesh, further k-points of its own for the field's response): 33 s on 4 vCPUs (Intel Xeon)."]}}